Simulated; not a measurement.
{"formula": "CaEu4F10", "space_group": "Immm", "property": "electric field gradients and quadrupole couplings", "method": {"name": "r²SCAN", "program": "dft", "known_error": "In our tests on 74 crystals, none a known magnet or with a U, 83 quadrupole couplings lay typically 10% from the measured ones, but small ones can be far off, and in four salts with nearly degenerate d orbitals Fe's Mössbauer splittings were mostly 1.6 to 3 times too large."}, "notes": ["The gradients are for atoms at rest. Vzz is the tensor's principal value of largest size. A coupling is the size of eQVzz/h, for the isotope's tabulated quadrupole moment Q (Stone, IAEA, INDC(NDS)-0833, 2021). A site's number counts its element's sites in the structure's order.", "Spin–orbit coupling is left out, which can move the gradients at and beside Eu. In our tests it moved some heavy elements' by next to nothing, and Bi's in Bi₂Se₃ by over half.", "We haven't compared a gradient at Eu with measurement, so the known error doesn't cover it.", "The gradients are those of the magnetic state, whose order, uneven filling of the orbitals or slight distortion can give a site a gradient or an asymmetry that the structure's symmetry forbids. Where it makes a site's atoms differ, the largest is given. An NQR line leaves out the hyperfine field of that order, which would split it.", "The remaining notes are on the crystal's structure and ground state.", "r²SCAN can make the volume of a compound of divalent Eu 5% too small.", "r²SCAN puts europium's filled 4f states too high, so the real gap may be much wider than r²SCAN's.", "r²SCAN can choose the wrong magnetic order, or give one to a crystal that really has none."], "caution": "Some of these results are doubtful; see the notes after them.", "structure": {"cell": {"a": 4.057, "b": 5.744, "c": 20.247}, "sites": [["Ca", "2a", 0, 0, 0], ["Eu", "4i", 0, 0, 0.1982], ["Eu", "4i", 0, 0, 0.403], ["F", "4h", 0, 0.2665, 0.5], ["F", "8l", 0, 0.2432, 0.0947], ["F", "8l", 0, 0.2476, 0.3009]], "relaxed_in": "r²SCAN", "starting_structure": "a calculated one, made by putting other elements into a structure from the Materials Project or the Crystallography Open Database and relaxing it with the learned potential PET-OMat"}, "values": {"sites": {"Ca": {"Vzz_1e21_V_per_m2": -0.61, "asymmetry": 0.23, "Vzz_axis": "along c", "isotope": "43Ca", "quadrupole_coupling_size_MHz": 0.602, "highest_NQR_line_MHz": 0.128}, "Eu1": {"Vzz_1e21_V_per_m2": -1.46, "asymmetry": 0.78, "isotope": "151Eu", "quadrupole_coupling_size_MHz": 32.0, "highest_NQR_line_MHz": 8.77}, "Eu2": {"Vzz_1e21_V_per_m2": -2.84, "asymmetry": 0.39, "isotope": "151Eu", "quadrupole_coupling_size_MHz": 62.1, "highest_NQR_line_MHz": 18.1}, "F1": {"Vzz_1e21_V_per_m2": -0.7, "asymmetry": 0.42}, "F2": {"Vzz_1e21_V_per_m2": 0.45, "asymmetry": 0.89}, "F3": {"Vzz_1e21_V_per_m2": -0.194, "asymmetry": 0.27}}}, "ground_state": {"method": "r²SCAN", "program": "dft", "energy_above_hull_meV_per_atom": 9, "magnetic_order": "ferromagnetic", "kind_of_order_is_decided_in_this_method": false}, "notes_on_the_results": {"notes": ["Where the asymmetry is near 1, Vzz's sign and axis say little.", "The remaining notes are on the crystal's structure and ground state.", "The magnetic order is undecided, since the lowest states are too close to rank with confidence.", "The gap depends on the order: in r²SCAN and on the same k-points, another state, with opposed spins and no net moment, has a gap that is 0.14 eV wider."]}, "run_times": {"this_property": ["r²SCAN single point with electric field gradients (15 atoms, 160 k-points, spin-polarised): 71 s on 16 vCPUs (Intel Xeon)."]}}